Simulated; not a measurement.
{"formula": "Li2VCl4", "space_group": "Cmmm", "property": "altermagnetism and spin splitting", "method": {"name": "r²SCAN+U (U = 1 eV on V)", "program": "dft", "known_error": "Its classing of a given order agreed with a second analysis for all 137 antiferromagnets in our tests, so it is as sure as the calculated order and structure."}, "notes": ["The remaining notes are on the crystal's structure and ground state.", "In our tests on five chlorides and bromides, the gap in r²SCAN with a U was up to 1.5 eV too narrow.", "r²SCAN+U can choose the wrong magnetic order, or give one to a crystal that really has none."], "structure": {"cell": {"a": 7.277, "b": 10.356, "c": 3.606}, "sites": [["Li", "4e", 0.25, 0.25, 0], ["V", "2c", 0.5, 0, 0.5], ["Cl", "4g", 0.2621, 0, 0], ["Cl", "4j", 0, 0.2593, 0.5]], "relaxed_in": "r²SCAN+U (U = 1 eV on V)", "starting_structure": "a calculated one from the Alexandria database"}, "values": {"is_altermagnet": false, "largest_spin_moment_within_a_sphere_μB": 2.49}, "ground_state": {"method": "r²SCAN+U", "program": "dft", "energy_above_hull_meV_per_atom": 0, "magnetic_order": "antiferromagnetic"}, "notes_on_the_results": {"notes": ["In the calculated order, spins are opposed in all of the V–V pairs at 3.61 Å. The real crystal's pattern can be another.", "It isn't an altermagnet, since a translation takes one spin's atoms to the other's, which makes the two spins' bands the same at every k-point. None of the orders that were searched is one."]}}